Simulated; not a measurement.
{"formula": "FeTi(PO4)2", "space_group": "P2_1/m", "property": "refractive index and optical absorption", "method": {"name": "r²SCAN+U by independent particles, moved to HSE06's gap, without excitons, local fields, phonons or spin–orbit coupling", "program": "dft", "known_error": "We have no test on magnets, and in our tests on 54 other crystals with direct gaps over 1.2 eV, it missed the refractive index measured below the gap by 3% on average."}, "notes": ["In a magnet one shift for all transitions is crude, and those within an ion's own shell, which colour many such crystals, are missing.", "The onsets share the error of HSE06's gap. In our tests on 44 magnetic insulators of 3d metals, HSE06 missed the measured gap, mostly an edge of absorption, by 0.7 eV on average, and was usually too wide.", "The remaining notes are on the crystal's structure and ground state.", "In our tests on oxides, the gap in r²SCAN with a U missed measured ones by 0.5 eV on average, and was about as often too wide as too narrow.", "r²SCAN+U can choose the wrong magnetic order, or give one to a crystal that really has none."], "caution": "Some of these results are doubtful; see the notes after them.", "values": {"refractive_index_at_long_wavelengths": 1.89, "electronic_permittivity": 3.56, "refractive_index_at_589_nm": 2.13, "refractive_index_at_589_nm_by_polarisation": {"along c": 1.97, "along b": 2.09, "along a": 2.31}, "birefringence_at_long_wavelengths": 0.047, "birefringence_at_589_nm": 0.336, "abbe_number": null, "onset_of_direct_absorption_at_1_per_μm_eV": 2.11, "onset_above_band_gap_eV": 0.02, "onset_of_direct_absorption_at_10_per_μm_eV": 4.1, "direct_absorption_at_589_nm_per_μm": 0, "efficiency_of_an_ideal_solar_cell_0.5_μm_thick_by_direct_absorption_percent": 11.6}, "structure": {"cell": {"a": 4.913, "b": 5.904, "c": 9.848, "beta": 90.04}, "sites": [["Fe", "2e", 0.0439, 0.25, 0.271], ["Ti", "2e", 0.4518, 0.25, 0.7747], ["P", "2e", 0.5737, 0.25, 0.0929], ["P", "2e", 0.8717, 0.25, 0.5978], ["O", "2e", 0.1699, 0.25, 0.6437], ["O", "2e", 0.2698, 0.25, 0.1069], ["O", "2e", 0.6511, 0.25, 0.9411], ["O", "2e", 0.8506, 0.25, 0.4467], ["O", "4f", 0.2859, 0.5523, 0.3317], ["O", "4f", 0.2881, 0.543, 0.8357]], "relaxed_in": "r²SCAN+U (U = 2.5 eV on Fe and 1.4 eV on Ti)", "starting_structure": "a calculated one from the Materials Project"}, "ground_state": {"method": "r²SCAN+U", "program": "dft", "energy_above_hull_meV_per_atom": 26, "magnetic_order": "antiferromagnetic"}, "notes_on_the_results": {"notes": ["Every transition is moved up by 0.56 eV, which makes the least direct gap 2.11 eV, as in HSE06. That is also its band gap, to within 0.02 eV.", "The transition across r²SCAN+U's least direct gap is weak: its Kane energy 2|p|²/m is 0.03 eV, as a mean over polarisations. That is summed over the 2 transitions within about 0.03 eV of the lowest. No transition at that point up to 3.0 eV higher has a mean Kane energy of 1 eV.", "Some polarisation reaches 1 per μm at 2.11 eV, but from 2.58 to 3.45 eV none does, and only at 3.53 eV do they all. The first polarisation lies at 5° from a and the last at 12° from c, 84° apart. In between, the strongest absorption falls back to 0.00 per μm, at 2.73 eV.", "Up to 9 eV, the mean ε₂, smoothed by 0.1 eV, has peaks of 0.73 at 2.3 eV, 3.0 at 4.9 eV, 2.1 at 7.4 eV and 2.0 at 8.3 eV.", "The mean index doesn't rise from 656 nm to 486, where it is 1.98 and 1.82, so it has no Abbe number.", "Sunlight (AM1.5G) offers 12.6 mA/cm² above the band gap of 2.09 eV, of which a film 500 nm thick on a mirror, with no reflection at its front, absorbs 7.1. With only the radiative loss of a perfect absorber with that gap, a film's efficiency would be 11.6%.", "A weaker band lies below the main absorption, and the onset at 1 per μm may be either's.", "The remaining notes are on the crystal's structure and ground state.", "Another structure of this formula, one from the Materials Project in space group R3, lies 7 meV per atom below the crystal."]}, "run_times": {"this_property": ["HSE06 single point with band energies (48 atoms, 18 k-points, bands at 9 k-points, spin-polarised): 2.3 min on 32 vCPUs (AMD EPYC).", "r²SCAN+U single point with independent-particle optics (48 atoms, 64 k-points, 341 bands, k·p interpolation between the k-points, spin-polarised): 4.6 min on 16 vCPUs (AMD EPYC).", "r²SCAN+U single point with independent-particle optics (48 atoms, 64 k-points, 1 k-point for the optics, 105 empty bands, spin-polarised): 4.1 min on 16 vCPUs (AMD EPYC).", "Together these used 3.6 vCPU-hours."]}}